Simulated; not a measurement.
{"formula": "SrAg2S2", "space_group": "P-3m1", "property": "infrared spectrum", "method": {"name": "r²SCAN, from the harmonic vibrations at Γ and the Born charges", "program": "dft", "known_error": "In our tests of r²SCAN on 200 measured infrared and Raman lines of 41 crystals, half of the frequencies were within 1.6% and nine in ten within 7%, soft ones worst, but no intensity was compared with a measurement."}, "notes": ["By symmetry, the optical modes are 2A1g + 2Eg, seen in Raman spectra alone; and 2A2u + 2Eu, seen in infrared spectra alone.", "Only a few kinds of bond are examined in naming a mode's motion, so it may also stretch others.", "The lines are at their harmonic, transverse frequencies. Stability away from Γ wasn't calculated. Intensities are areas, averaged over directions and for a mole of the formula as it's written. A relative one has the largest as 100, and is null where symmetry forbids the line. Brackets give the direction of the field that is absorbed. Only the main shares of the kinetic energy are given.", "The remaining notes are on the crystal's structure and ground state.", "r²SCAN puts Cu's and Ag's filled d levels too high, so such a compound's gap is typically 0.6 to 1.1 eV too narrow, and can close."], "structure": {"cell": {"a": 4.282, "c": 7.02}, "sites": [["Ag", "2d", "1/3", "2/3", 0.379], ["Sr", "1a", 0, 0, 0], ["S", "2d", "1/3", "2/3", 0.7603]], "relaxed_in": "r²SCAN", "starting_structure": "a calculated one from the Alexandria database"}, "values": {"infrared_active_lines": 4, "strongest_line_cm-1": 176, "its_intensity_km_per_mol": 863, "total_intensity_km_per_mol": 1373, "highest_polar_longitudinal_frequency_cm-1": 256, "lines": [{"frequency_cm-1": 65, "symmetry": "Eg", "relative_intensity": null, "raman_active": true, "kinetic_energy": "Ag 94%"}, {"frequency_cm-1": 72, "symmetry": "Eu (⊥ c)", "relative_intensity": 5, "raman_active": false, "kinetic_energy": "Sr 47%, Ag 40%"}, {"frequency_cm-1": 73, "symmetry": "A1g", "relative_intensity": null, "raman_active": true, "kinetic_energy": "Ag 99%"}, {"frequency_cm-1": 119, "symmetry": "A2u (∥ c)", "relative_intensity": 3, "raman_active": false, "kinetic_energy": "Ag 41%, Sr 38%, S 21%"}, {"frequency_cm-1": 176, "symmetry": "Eu (⊥ c)", "relative_intensity": 100, "raman_active": false, "kinetic_energy": "S 69%, Sr 30%"}, {"frequency_cm-1": 180, "symmetry": "A2u (∥ c)", "relative_intensity": 51, "raman_active": false, "kinetic_energy": "S 62%, Sr 38%"}, {"frequency_cm-1": 193, "symmetry": "Eg", "relative_intensity": null, "raman_active": true, "kinetic_energy": "S 94%", "motion": "stretches Ag–S"}, {"frequency_cm-1": 259, "symmetry": "A1g", "relative_intensity": null, "raman_active": true, "kinetic_energy": "S 99%", "motion": "stretches Ag–S"}]}, "ground_state": {"method": "r²SCAN", "program": "dft", "energy_above_hull_meV_per_atom": 2, "magnetic_order": "none"}, "notes_on_the_results": {"notes": ["The Born charges, as means over directions and each element's atoms, are 1.12 for Ag, 2.61 for Sr and −2.43 for S."]}, "run_times": {"this_property": ["r²SCAN DFPT Γ-point phonons, permittivity and Born charges with their ground state (5 atoms, 243 k-points, further k-points of its own for the field's response): 17 s on 16 vCPUs (AMD EPYC)."]}}